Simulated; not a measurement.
{"title": "On bare MgO(100), one Mg atom takes 2 Cl and then 1 N₂H₄", "sort": "ligand addition", "process": "A model of a step in thermal atomic layer etching. Materials and reagents are varied systematically, so this pair needn't be a known or workable etch.", "surface": "bare MgO(100). The reacting atom is one of the top Mg atoms, chosen for its low coordination. It starts with 5 O as neighbours.", "notation": "Each energy is that of its equation's right side less the left, so it's negative where energy is released. What isn't in square brackets is a gas.", "series": [{"series": "On oxides, a metal atom takes 2 Cl and then 1 N₂H₄", "what_changes": "the surface", "here": "bare MgO(100)"}, {"series": "On the (100) face of a rock-salt oxide, a metal atom takes 2 Cl and then 1 N₂H₄", "what_changes": "the compound", "here": "MgO"}, {"series": "On bare MgO(100), one Mg atom takes 2 Cl and then 1 of a neutral base", "what_changes": "the ligand", "here": "N₂H₄"}, {"series": "On bare MgO(100), one Mg atom takes 2 Cl and then one N₂H₄ after another", "what_changes": "their number", "here": 1}], "method": {"slab": "The slab was cut from the bulk crystal, with 3 planes, of which the lowest is held. Its back is bare and relaxed. For this record DFT relaxed all but the 32 held atoms of the slab's 96 (Mg₄₈O₄₈), in a periodic cell of 11.87 by 11.87 Å at 90° (1.41 nm²) that is 25 Å high.", "dft": "Plane-wave PAW DFT in our DFT code, with a cutoff of 570 eV (around which the plane waves fade out), the Γ point alone, Gaussian smearing of 0.02 eV and a dipole correction. Each gas is one molecule in a box, at the same cutoff. Structures were converged on r²SCAN+rVV10's own forces, to 0.03 eV/Å unless a doubt says otherwise, by our optimiser, in which a learned potential only chooses the next point. Each energy is then a single point with a search for lower electronic states, magnetic ones included. The values in HSE06-D3(BJ), rev-vdW-DF2, RPBE and ωB97M-V are such single points on r²SCAN+rVV10's structures, and not those methods' own minima or saddles. RPBE has no dispersion term, so can put a state that dispersion binds, as it does a large adsorbed molecule, far too high.", "search": "Each changed surface was searched with the potential PET-MAD-S 1.6, learned from r²SCAN without spin, with D3(BJ) added, in 528 to 816 relaxations from random starts, short hot dynamics, ligands placed anew, hops of anions and hops of protons. Only forms in which every ligand is whole and bonded to the reacting atom, and no other metal atom has moved by over 1.6 Å, were counted. Those counts include a deeper search, from new starts and with more moves of anions, for the surface with 2 Cl on its Mg atom and 2 H on its O atoms, the surface with 2 Cl and 1 N₂H₄ on its Mg atom and 2 H on its O atoms and the surface without its Mg atom and with 2 H in its place. Some of its starts had the Cl and OH where other ligands' searches had put them. The vacancy was also searched without the limit on moves, which gained 0.1 eV at most. Molecules' shapes and spins were searched with the learned potential OrbMol-v2. DFT relaxed the lowest one or few of each, and its own lowest is given. A lower form may exist.", "crystal": "The bulk crystal is MgO in the space group Fm-3m, relaxed in r²SCAN+rVV10, with a 8×8×8 mesh of k-points."}, "known_errors": ["This sort of step hasn't been checked against measurements on surfaces.", "A search with twice the effort and another seed led DFT to a form of one of the changed surfaces over 0.1 eV lower in 11 of 46 repeated cases (by up to 1.33 eV). Those repeats were made without any deeper search. On halides, slabs with 1.5 to 2.1 times the atoms changed 12 cases' energies by 0.076 eV on average (2.1% of their mean size), and by at most 0.22. VASP, on the same structures and where it found the same total moments, changed 26 cases' energies by 0.035 eV on average (1.3% of their mean size), and by at most 0.18. A finer k-mesh changed 24 cases' energies by 0.007 eV on average (0.2% of their mean size), and by at most 0.08.", "With two or more ligands on the atom, one search alone can miss a far lower form. ", "Molecules and crystals passed our check of the changes between like cases, against measured or tabulated enthalpies, which include the vibrations that these energies lack. r²SCAN+rVV10's mean errors, with their shares of the enthalpies' mean size, were 0.17 eV (5%) for 19 sublimations of halides, 0.10 eV (9%) for 13 gaseous dimers and adducts, 0.31 eV (33%) for 9 gas reactions that each exchange two to four F for Cl (half of it from InF₃ alone) and 0.33 eV (35%) for 4 reactions that form gaseous acetylacetonates. In the first two groups its values mostly lie above the enthalpies. On r²SCAN+rVV10's structures the four shares were 4, 8, 50 and 52% in HSE06-D3(BJ); 11, 10, 39 and 46% in rev-vdW-DF2; 43, 42, 41 and 53% in RPBE; 4, 5, 35 and 24% in ωB97M-V.", "Energies are electronic ones, extrapolated to no smearing, with no zero-point, thermal or entropy terms and no spin–orbit coupling. They hold for this slab and coverage, and the slab's size wasn't varied for this case.", "These are differences between minima. No barrier was calculated, nor any decomposition of the ligands, and each gas is the one written molecule, though some would condense or form larger ones."], "values": [{"quantity": "energy to take up the last ligand", "definition": "[the surface with 2 Cl on its Mg atom and 2 H on its O atoms] + N₂H₄ → [the surface with 2 Cl and 1 N₂H₄ on its Mg atom and 2 H on its O atoms]", "eV": {"r²SCAN+rVV10": -1.16, "HSE06-D3(BJ)": -1.02, "rev-vdW-DF2": -1.03, "RPBE": -0.42, "ωB97M-V": -1.14}, "agreement": "The 4 methods with dispersion agree on the sign, and span 0.14 eV, or 12% of r²SCAN+rVV10's value. RPBE, without dispersion, has the same sign as r²SCAN+rVV10."}, {"quantity": "energy for the atom to leave with its ligands", "definition": "[the surface with 2 Cl and 1 N₂H₄ on its Mg atom and 2 H on its O atoms] → [the surface without its Mg atom and with 2 H in its place] + MgCl₂(N₂H₄)", "eV": {"r²SCAN+rVV10": 3.2, "HSE06-D3(BJ)": 3.5, "rev-vdW-DF2": 2.78, "RPBE": 1.51, "ωB97M-V": 3.14}, "agreement": "The 4 methods with dispersion agree on the sign, and span 0.72 eV, or 23% of r²SCAN+rVV10's value. RPBE, without dispersion, has the same sign as r²SCAN+rVV10."}, {"quantity": "energy of the whole removal from this site", "definition": "[the starting surface] + 2 HCl + N₂H₄ → [the surface without its Mg atom and with 2 H in its place] + MgCl₂(N₂H₄)", "eV": {"r²SCAN+rVV10": -0.34, "HSE06-D3(BJ)": -0.08, "rev-vdW-DF2": -0.23, "RPBE": -0.26, "ωB97M-V": -0.26}, "agreement": "The 4 methods with dispersion agree on the sign, and span 0.26 eV, or 76% of r²SCAN+rVV10's value. RPBE, without dispersion, has the same sign as r²SCAN+rVV10."}, {"quantity": "energy of the whole removal from the bulk crystal", "definition": "[one Mg atom's share of the bulk crystal] + 2 HCl + N₂H₄ → MgCl₂(N₂H₄) + H₂O", "eV": {"r²SCAN+rVV10": 0.11, "HSE06-D3(BJ)": 0.29, "rev-vdW-DF2": 0.03, "RPBE": -0.48, "ωB97M-V": 0.13}, "agreement": "The 4 methods with dispersion agree on the sign, and span 0.26 eV, at least twice the size of r²SCAN+rVV10's value. RPBE, without dispersion, has the opposite sign to r²SCAN+rVV10."}], "notes": ["In the search for the surface with 2 Cl on its Mg atom and 2 H on its O atoms, the learned potential met a form 0.20 eV below its own lowest, in which a ligand was no longer bonded to the reacting atom, and which DFT didn't calculate. That form was passed over, so the state may be metastable.", "In the search for the surface with 2 Cl and 1 N₂H₄ on its Mg atom and 2 H on its O atoms, the learned potential met a form 0.69 eV below its own lowest, in which a ligand was no longer bonded to the reacting atom, and which DFT didn't calculate (DFT met a form 0.43 eV lower in which a ligand was no longer bonded to the reacting atom). That form was passed over, so the state may be metastable.", "With 2 Cl and 1 N₂H₄, the Mg atom has moved 2.4 Å from its site, and is already partly removed."], "states": {"about": "All of these are r²SCAN+rVV10's, unless a key names another method. An atom's number is its place in the cell, and a bonded neighbour is any atom within about 1.3 times the sum of the covalent radii. A slab's gap and edges are those of the whole thin slab at its k-points, surface states and underside included, so they aren't the material's own. Where a molecule has no bound empty level, its LUMO is a state of its box. The dipole is the whole cell's, and is positive where its positive end is on top. Numbers differ from state to state. Positions are those of the reacting atom, its ligands and their bonded neighbours, or of the atoms around a vacancy, with the vacuum along +z.", "each": [{"state": "the starting surface", "formula": "Mg₄₈O₄₈", "bonded_neighbours_Å": {"Mg74": "O58 2.08, O90 2.10, O89 2.10, O85 2.10, O86 2.10"}, "bonds_that_tie_it_to_the_surface_Å": {"Mg74": [2.08, 2.1, 2.1, 2.1, 2.1]}, "bader_charges_e": {"Mg74": 1.74}, "gap_eV": {"r²SCAN+rVV10": 4.09, "HSE06-D3(BJ)": 4.89}, "band_edges_from_the_vacuum_eV": {"r²SCAN+rVV10": {"highest_filled": -5.45, "lowest_empty": -1.36}, "HSE06-D3(BJ)": {"highest_filled": -6.1, "lowest_empty": -1.22}}, "dipole_e_Å": 0.0, "positions_Å": "O58 5.91 2.96 8.12; Mg74 5.91 2.96 10.20; O85 4.43 1.48 10.24; O86 4.43 4.44 10.24; O89 7.40 1.48 10.24; O90 7.40 4.44 10.24"}, {"state": "the surface with 2 Cl on its Mg atom and 2 H on its O atoms", "formula": "Mg₄₈H₂O₄₈Cl₂", "bonded_neighbours_Å": {"Mg74": "O89 1.98, O85 1.99, Cl99 2.37, Cl100 2.37", "H97": "O90 0.98", "H98": "O86 0.98"}, "bonds_that_tie_it_to_the_surface_Å": {"Mg74": [1.98, 1.99]}, "ligands'_bonds_to_metal_atoms_Å": ["Cl: Cl99–Mg74 2.37", "Cl: Cl100–Mg73 2.51, Cl100–Mg74 2.37"], "rise_from_its_starting_place_Å": 1.2, "bader_charges_e": {"Mg74": 1.72, "Cl99": -0.81, "Cl100": -0.89, "sum over the ligands": -1.69}, "gap_eV": {"r²SCAN+rVV10": 4.16, "HSE06-D3(BJ)": 4.97}, "dipole_e_Å": -0.8}, {"state": "the surface with 2 Cl and 1 N₂H₄ on its Mg atom and 2 H on its O atoms", "formula": "Mg₄₈N₂H₆O₄₈Cl₂", "other_starts_relaxed_by_dft_lie_higher_by_eV": [0.01, 0.01, 0.04, 0.13, 0.13], "bonded_neighbours_Å": {"Mg74": "O89 1.96, N101 2.19, Cl100 2.31, Cl99 2.32", "H97": "O85 0.97", "H98": "O90 0.97"}, "bonds_that_tie_it_to_the_surface_Å": {"Mg74": [1.96]}, "ligands'_bonds_to_metal_atoms_Å": ["Cl: Cl99–Mg74 2.32, Cl99–Mg78 2.66", "Cl: Cl100–Mg73 2.64, Cl100–Mg74 2.31", "N₂H₄: N101–Mg74 2.19, N102–Mg75 2.39"], "rise_from_its_starting_place_Å": 1.99, "bader_charges_e": {"Mg74": 1.72, "Cl99": -0.88, "Cl100": -0.89, "N101": -0.91, "sum over the ligands": -1.83}, "gap_eV": {"r²SCAN+rVV10": 4.15, "HSE06-D3(BJ)": 4.96}, "band_edges_from_the_vacuum_eV": {"r²SCAN+rVV10": {"highest_filled": -5.79, "lowest_empty": -1.64}, "HSE06-D3(BJ)": {"highest_filled": -6.48, "lowest_empty": -1.52}}, "dipole_e_Å": -0.25, "positions_Å": "Mg73 5.95 -0.12 10.34; Mg74 6.95 2.06 12.19; Mg75 5.85 5.96 10.34; Mg78 9.02 2.94 10.28; O85 4.38 1.49 10.22; O89 7.47 1.43 10.41; O90 7.45 4.43 10.16; H97 5.07 2.17 10.24; H98 6.75 3.77 10.18; Cl99 8.87 3.13 12.93; Cl100 5.78 0.23 12.95; N101 5.58 3.75 12.46; N102 6.11 5.10 12.55; H103 5.06 3.53 13.31; H104 4.90 3.86 11.65; H105 7.08 5.01 12.85; H106 5.62 5.61 13.28"}, {"state": "N₂H₄", "formula": "N₂H₄", "other_starts_relaxed_by_dft_lie_higher_by_eV": [0.12], "bader_charges_e": {"N1": -0.69}}, {"state": "the surface without its Mg atom and with 2 H in its place", "formula": "Mg₄₇H₂O₄₈", "other_starts_relaxed_by_dft_lie_higher_by_eV": [0.28], "bonded_neighbours_Å": {"H96": "O84 0.97", "H97": "O89 0.97", "O89": "H97 0.97, Mg78 2.12, Mg42 2.19, Mg74 2.20, Mg77 2.20", "O84": "H96 0.97, Mg69 2.12, Mg37 2.19, Mg70 2.20, Mg73 2.20", "O58": "Mg10 2.01, Mg42 2.04, Mg37 2.04, Mg38 2.06, Mg41 2.06", "O88": "Mg76 2.01, Mg73 2.05, Mg77 2.05, Mg41 2.10", "O85": "Mg71 2.01, Mg70 2.05, Mg74 2.05, Mg38 2.10"}, "gap_eV": {"r²SCAN+rVV10": 3.96, "HSE06-D3(BJ)": 4.78}, "dipole_e_Å": 0.04, "positions_Å": "O58 5.91 2.96 8.05; O84 4.41 1.46 10.28; O85 4.33 4.55 10.27; O88 7.50 1.37 10.27; O89 7.42 4.46 10.28; H96 5.07 2.12 10.54; H97 6.75 3.80 10.54"}, {"state": "MgCl₂(N₂H₄)", "formula": "MgN₂H₄Cl₂", "bonded_neighbours_Å": {"Mg1": "N4 2.14, Cl3 2.20, Cl2 2.22"}, "bader_charges_e": {"Mg1": 1.71, "Cl2": -0.86, "Cl3": -0.87, "N4": -0.84}, "homo_lumo_gap_eV": {"r²SCAN+rVV10": 5.97, "HSE06-D3(BJ)": 6.38}, "positions_Å": "Mg1 7.99 7.63 9.44; Cl2 6.47 7.93 7.85; Cl3 8.51 7.31 11.56; N4 9.80 7.88 8.34; N5 9.66 7.16 7.10; H6 10.57 7.45 8.86; H7 10.06 8.86 8.19; H8 10.35 7.48 6.43; H9 8.73 7.38 6.75"}, {"state": "HCl", "formula": "HCl", "bonded_neighbours_Å": {"H1": "Cl2 1.28"}, "bader_charges_e": {"H1": 0.29, "Cl2": -0.29}}, {"state": "H₂O", "formula": "H₂O", "bonded_neighbours_Å": {"H1": "O2 0.96"}, "bader_charges_e": {"H1": 0.57, "O2": -1.14}}]}, "run_times": ["r²SCAN+rVV10 relaxation in our DFT code, with the learned potential PET-MAD choosing the steps, 13 runs (96 to 106 atoms): 30 to 534 s each on 16 vCPUs (AMD EPYC, Intel Xeon).", "r²SCAN+rVV10 single point in our DFT code, with a search for lower electronic states, 13 runs (96 to 106 atoms): 42 to 193 s each on 16 vCPUs (AMD EPYC, Intel Xeon, Intel Xeon 6975P-C).", "search for low forms with the learned potential PET-MAD and D3(BJ), 19 runs (97 to 124 atoms): 858 to 2,909 s each on 16 vCPUs (AMD EPYC, Intel Xeon).", "search for low forms with the learned potential PET-MAD and D3(BJ) (96 atoms): 1,757 s on 32 vCPUs (AMD EPYC).", "rev-vdW-DF2 single point in our DFT code, with a search for lower electronic states, 5 runs (96 to 106 atoms): 24 to 119 s each on 16 vCPUs (AMD EPYC, Intel Xeon, Intel Xeon 6975P-C).", "RPBE single point in our DFT code, with a search for lower electronic states, 5 runs (96 to 106 atoms): 19 to 72 s each on 16 vCPUs (AMD EPYC, AMD EPYC 9755, Intel Xeon).", "HSE06-D3(BJ) single point in our DFT code, with a search for lower electronic states, 2 runs (96 to 106 atoms): 13 to 15 s each on one H100.", "ωB97M-V single point in our DFT code, with a search for lower electronic states, 3 runs (96 to 97 atoms): 21 to 29 s each on one H200.", "HSE06-D3(BJ) single point in our DFT code, with a search for lower electronic states (100 atoms): 380 s on 16 vCPUs (Intel Xeon).", "ωB97M-V single point in our DFT code, with a search for lower electronic states (100 atoms): 949 s on 16 vCPUs (AMD EPYC).", "ωB97M-V single point in our DFT code, with a search for lower electronic states (106 atoms): 27 s on one H100.", "search for a molecule's low forms with the learned potential OrbMol-v2, 4 runs (2 to 9 atoms): 8 to 41 s each on 8 vCPUs (AMD EPYC).", "r²SCAN+rVV10 relaxation of a molecule in our DFT code, with the learned potential OrbMol-v2 choosing the steps, 5 runs (2 to 9 atoms): 13 to 46 s each on 16 vCPUs (AMD EPYC, Intel Xeon).", "r²SCAN+rVV10 single point of a molecule in our DFT code, with a search for lower electronic states, 5 runs (2 to 9 atoms): 27 to 173 s each on 8 vCPUs (AMD EPYC, Intel Xeon).", "rev-vdW-DF2 single point of a molecule in our DFT code, with a search for lower electronic states, 4 runs (2 to 9 atoms): 18 to 48 s each on 8 vCPUs (AMD EPYC).", "RPBE single point of a molecule in our DFT code, with a search for lower electronic states, 4 runs (2 to 9 atoms): 9 to 53 s each on 8 vCPUs (AMD EPYC, Intel Xeon).", "HSE06-D3(BJ) single point of a molecule in our DFT code, with a search for lower electronic states, 4 runs (2 to 9 atoms): 17 to 60 s each on 8 vCPUs (AMD EPYC).", "ωB97M-V single point of a molecule in our DFT code, with a search for lower electronic states, 3 runs (2 to 6 atoms): 60 to 74 s each on 8 vCPUs (AMD EPYC).", "HSE06-D3(BJ) single point in our DFT code, with a search for lower electronic states, 2 runs (97 atoms): 15 to 19 s each on one H200.", "a run of our DFT code that needed more memory (9 atoms): 103 s on 8 vCPUs (Intel Xeon).", "ωB97M-V single point of a molecule in our DFT code, with a search for lower electronic states (9 atoms): 83 s on 16 vCPUs (AMD EPYC).", "r²SCAN+rVV10 single point of the bulk crystal in our DFT code, with a search for lower electronic states (2 atoms): 5 s on 16 vCPUs (AMD EPYC).", "rev-vdW-DF2 single point of the bulk crystal in our DFT code, with a search for lower electronic states (2 atoms): 4 s on 16 vCPUs (AMD EPYC).", "RPBE single point of the bulk crystal in our DFT code, with a search for lower electronic states (2 atoms): 4 s on 16 vCPUs (AMD EPYC).", "HSE06-D3(BJ) single point of the bulk crystal in our DFT code, with a search for lower electronic states (2 atoms): 14 s on one H200.", "ωB97M-V single point of the bulk crystal in our DFT code, with a search for lower electronic states (2 atoms): 16 s on one H100."]}